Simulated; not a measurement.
{"formula": "CoPd2Pt8", "space_group": "C2/m", "property": "magnetocrystalline anisotropy and orbital moments", "method": {"name": "r²SCAN with spin–orbit coupling, in the projected form, by second variation, summed by tetrahedra", "program": "dft", "known_error": "On 20 ferromagnetic metals in our tests, given their measured structures and orders, it had the measured easy direction for 16 and the anisotropy constant within a factor of two for 10, but another order can reverse its sign. r²SCAN has no unique form for spins that can tilt. On 60 random magnets with small cells, in the DFT code but with smearing, older PAW data and coarser k-meshes, the spin–orbit part in its multicollinear form, which we trust less, differed from the projected form's by a median of 21%, and had the other sign for 6. In the projected form, second variation came within 10% of self-consistent runs for 56 of the 58 of those that had both."}, "notes": ["The anisotropy field is 2K/M, the magnetic hardness is √(K/μ₀M²), and the bound on the energy product is for a coercivity as large as that field.", "With so heavy an element, second variation can be a third off a self-consistent result.", "The anisotropy is for 0 K, and includes the dipolar energy. We haven't tested the orbital moments against measurements.", "An element's sites are numbered as they come in the structure.", "The remaining notes are on the crystal's structure and ground state.", "r²SCAN puts the magnetic metals Cr, Fe and Co too low in energy beside many of their compounds, so one that has been made can seem unstable, most of all where that element is among its competing phases.", "r²SCAN can give a metal moments that are too large, or that the real one lacks, and can choose the wrong order."], "values": {"anisotropy_constant_MJ_per_m3": 1.1, "anisotropy_energy_meV_per_magnetic_atom": 1.1, "easy_axis": "[0.18 0 1]", "hard_axis": "[1 0 −0.38]", "direction_is_clear_of_the_k_point_error": true, "anisotropy_field_T": 8.5, "magnetic_hardness_parameter": 3.59, "bound_on_the_energy_product_kJ_per_m3": 21, "spin_magnetisation_T": 0.33, "orbital_moments_μB": {"spins along [0.18 0 1]": {"Co": 0.036, "Pd": -0.001, "Pt1": 0.062, "Pt2": 0.057, "Pt3": 0.057, "Pt4": 0.061}, "spins along b": {"Co": 0.032, "Pd": -0.008, "Pt1": 0.068, "Pt2": 0.06, "Pt3": 0.072, "Pt4": 0.059}}}, "structure": {"cell": {"a": 14.132, "b": 3.885, "c": 6.201, "beta": 105.25}, "sites": [["Co", "2a", 0, 0, 0], ["Pd", "4i", 0.2758, 0, 0.3671], ["Pt", "4i", 0.0895, 0, 0.4407], ["Pt", "4i", 0.1799, 0, 0.9112], ["Pt", "4i", 0.3675, 0, 0.8262], ["Pt", "4i", 0.4553, 0, 0.2707]], "relaxed_in": "r²SCAN", "starting_structure": "a calculated one from the Alexandria database"}, "ground_state": {"method": "r²SCAN", "program": "dft", "energy_above_hull_meV_per_atom": 9, "magnetic_order": "ferromagnetic"}, "notes_on_the_results": {"notes": ["Spin–orbit coupling is added to the collinear state by second variation. In r²SCAN the spin moments within atomic spheres are Co 2.33, Pd 0.20, Pt1 0.25, Pt2 0.22, Pt3 0.28, Pt4 0.28 μB.", "The easiest direction is [0.18 0 1]. Spins along b cost 1.13 meV per magnetic atom more, and along [1 0 −0.38], the hardest, 2.53. The barrier between the first two is K = 1.10 MJ/m³, to within about 0.18 from the k-points and how they are summed.", "In meV per magnetic atom, the energy along b less that along [0.18 0 1] is made of +0.78 from spin–orbit coupling in second variation with smearing, +0.36 from removing the smearing and −0.01 from the dipolar fields between the atoms (without a sample's shape). Half the change in each element's spin–orbit energy is Co −0.09, Pd −0.09, Pt +0.73. That splits what two elements cause together equally between them, and would add up to the first part if second order were exact.", "Orbital moments are means over a site's atoms, projected on orthogonalised (Löwdin) atomic orbitals, in second variation, and positive where parallel to the atom's spin.", "The dipolar part is summed over the spin density of the run without spin–orbit coupling. It leaves out each atom's field on itself, taking an atom to be all the points that lie nearest to it.", "In its projected form, r²SCAN sees the spin density only along the direction that is being tested, so a tilt of the spins away from that direction has no exchange field.", "The finest k-mesh has 6,075 points. The directions' energies are summed on it by tetrahedra, which have no smearing but converge more slowly with the k-mesh. The density, the spin and orbital moments and the elements' shares have a Gaussian smearing of 0.1 eV. The PAW data and the cutoff, of 627 eV, are the defaults of the DFT code."]}, "run_times": {"this_property": ["r²SCAN single point (11 atoms, 225 k-points, spin-polarised): 78 s on 8 vCPUs (Intel Xeon).", "NumPy and SciPy, dipolar sum over the spin density: 8 s on 8 vCPUs (Intel Xeon).", "r²SCAN single point with force-theorem magnetic anisotropy, continued from the converged state, 2 runs (11 atoms, 225 k-points, spin-polarised): 16 min (1,800-point k-mesh for the non-self-consistent bands) and 36 min (6,075-point k-mesh for the non-self-consistent bands) on 8 vCPUs (Intel Xeon).", "Together these used 7.0 vCPU-hours."]}}